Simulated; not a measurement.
{"step": "Ru(C2H5)Cp(CO)2* → Ru(C2H4)Cp(CO)2* + H*", "covered_by": "H*, 12 in the cell, or 7.5 a nm²", "abbreviations": {"Cp": "cyclopentadienyl, C5H5"}, "face": "Ru(0001)", "about": "Part of a network of reactions for the thermal atomic layer deposition of Ru on itself. The slab was cut from the crystal at rev-vdW-DF2's lattice (a = 2.711, c = 4.276 Å), and is 6.4 Å thick, with its lowest 50% of atoms held. In rev-vdW-DF2's tests of this slab with Cl, CO and an adatom, a finer k-mesh than the energies' moved an energy of adsorption by up to 0.01 eV (0.5%), a wider cell (where the site was the same) by 0.01 eV (0.6%), and more held layers by 0.07 eV (3.3%), where the percentages are of those energies' mean size.", "method": "Plane-wave PAW DFT in our DFT code. rev-vdW-DF2 made the structures and vibrations, from starts that learned potentials proposed, and r²SCAN+rVV10, optB88-vdW and RPBE are single points on those structures. optB88-vdW is close kin to rev-vdW-DF2, so their agreement shows little. RPBE has no dispersion, so it binds large fragments too weakly, to the slab and to each other. A star marks what is adsorbed. Energies are electronic, with no zero-point energy unless they say so. PET-MAD ran with D3 dispersion. The slab is Ru100, with its lowest 50 atoms held, in a cell of 1.59 nm² by 25 Å, with a dipole correction. Its k-mesh is 2×2 shifted for structures and 3×3 shifted for energies, which are extrapolated from a Gaussian smearing of 0.2 eV. Each energy had a search for lower electronic states. rev-vdW-DF2's also tested for a magnet, and the other methods have spin only where it found one. In a bond or a structure the slab's atoms are marked (s) and the layer's (l), and z is from the slab's highest atom under the layer alone. Atoms count as bonded within 1.22 times the sum of their covalent radii plus 0.1 Å, and hollows of different stacking aren't told apart. Wavenumbers are with the slab held still, so by the reduced mass the stretch of a bond to one of its atoms is too low, by up to about half where that atom is much the lighter. The layer is held still too, so the stretch of a heavy atom's bond to one of its light atoms can be several times too low. The layer's copies are spectators, and whatever the equation names is added to them. Every structure has that same count, which stay whole on the slab but are arranged anew, and its energy is taken against the layer alone, as its own search arranged it, which needn't be the lowest way. What is added can squeeze the spectators into the rest of a small cell, which can cost more than on a wide face at this coverage. Only a metal atom that is added, bare or in a complex, may bond to spectators, and not if one of its ligands is their like. Any other bond to one counts as another species, and so as another step. Whether such a layer would form, or last at a process's temperature, isn't tested here. Each reactant and product is at its lowest found, in a cell of its own with the whole layer. But Ru(C2H5)Cp(CO)2* was sought by landing the free molecule, so a lower form may lie behind a barrier. A path may pass through such a form, and the values still count from the given one.", "the_layer_alone_in_rev-vdW-DF2": {"copies_by_their_bonds": {"H to 3 Ru": 12}}, "search": "The learned potential PET-MAD began 18 scans and 40 guesses with the bonds half made, tried tops in 64 further arrangements of the spectators, and refined the lowest. DFT tried 4 of its lowest paths, and a lower one may exist. Moves between sites, of the spectators too, are taken to be faster than the step.", "known_errors": ["Against 15 barriers of small molecules on Ru, Rh, Ir and NiAl, derived from measurements (three are those of functionals that match molecular beams, one of them RPBE), the mean absolute error was 0.41 eV (46% of the mean size) in rev-vdW-DF2, 0.50 (55%) in r²SCAN+rVV10, 0.35 (39%) in optB88-vdW and 0.16 (18%) in RPBE. On average rev-vdW-DF2 put the 7 from the gas 0.56 eV (77%) too low, the 5 splittings on the surface 0.29 eV (31%) too low and the 3 recombinations 0.28 eV (22%) too high. In rev-vdW-DF2, 29 differences between them of over 0.2 eV (0.87 on average) were 58% off, and 86% had the right sign. So rev-vdW-DF2 missed our pass mark (0.2 eV and 25%, with differences under 50% off and 85% right in sign). RPBE met it. Trends between faces are barely tested. No measured case had a halogen, a precursor or a large ligand, or was on Mo or a silicide.", "In all 26 whole reactions that were checked against tabulated enthalpies (of metal halides, carbonyls and RuO₄), all four methods put the way from the gaseous precursor to the film too far uphill, by a mean 1.6 to 1.9 eV a molecule (47% to 57% of the mean size). Their spread doesn't show this error, and how it's shared among the steps is unknown.", "That check is of clean faces. Among spectators only two values were checked, water's binding among O on Ru and CO's barrier to burning among O on Rh (with 0.44 of a layer, against the measured 0.5), and the mean absolute error was 0.18 eV (20% of the mean size) in rev-vdW-DF2, 0.33 (37%) in r²SCAN+rVV10, 0.18 (21%) in optB88-vdW and 0.27 (30%) in RPBE. These are too few for a pass.", "A lower arrangement may exist. A fragment that is no step's reactant has seldom had such a start.", "Of 161 random states and tops on covered faces, a search twice as long from another seed found one lower by over 0.1 eV for 29 (18%), by 1.12 eV at most, and only a higher one for 25. It found one for 1 of the 2 that had none.", "In 14 random cases with no spin in the narrower cells, VASP's r²SCAN+rVV10 gave the saddles' heights over their two ends within 0.008 eV of this program's on average (1.0% of their mean size), and 0.04 eV at worst."], "outcome": "The top is a saddle that was converged on DFT's forces, with a negative curvature along its mode. DFT relaxations from its two sides gave the structures before and after it. Those could stop at 0.05 eV/Å, so either may be a shelf and no true minimum.", "top_above_the_reactants_eV": {"covered": {"rev-vdW-DF2": 0.71, "r²SCAN+rVV10": 0.69, "optB88-vdW": 0.78, "RPBE": 0.96, "range": "0.27 eV, 34% of their mean size (0.09 eV without RPBE)"}, "clean": {"rev-vdW-DF2": 0.7, "r²SCAN+rVV10": 0.72, "optB88-vdW": 0.76, "RPBE": 0.98}}, "top_above_the_free_molecule_eV": {"covered": {"rev-vdW-DF2": -1.89, "r²SCAN+rVV10": -2.38, "optB88-vdW": -1.66, "RPBE": 0.92, "range": "3.30 eV, 193% of their mean size (0.72 eV without RPBE)", "signs": "differ, but only by RPBE's"}, "clean": {"rev-vdW-DF2": -2.11, "r²SCAN+rVV10": -2.6, "optB88-vdW": -1.88, "RPBE": 0.64}}, "rise_of_the_top_from_the_clean_face_eV": {"rev-vdW-DF2": 0.22, "r²SCAN+rVV10": 0.21, "optB88-vdW": 0.22, "RPBE": 0.28, "range": "0.07 eV, 30% of their mean size (0.01 eV without RPBE)", "signs": "agree"}, "entrance": "PET-MAD pressed the molecule through the layer onto the slab and lifted it off in several ways, and DFT relaxed only the highest point of the lowest one or two, with the height of its centre held and springs that keep its bonds from stretching far, which can raise it. A point whose layer then moved by over 0.8 Å is passed over, so the easiest way in may be lower. It lay 2.0 Å from the slab, and at -0.54 eV against the free molecule in rev-vdW-DF2. So no clear barrier over the gas was seen, but the potential may hide one further in. In rev-vdW-DF2 it takes 1.1 eV/Å to hold it there, so it's on a steep slope, and the top lies elsewhere. The layer moved by up to 0.4 Å in that relaxation, so a point further in may lie higher.", "rates": {"about": "By transition-state theory, at kT/h over the highest in free energy of the top and the two sides, with no tunnelling, diffusion or count of equivalent paths. Where two fragments meet, a constant is per site, and is to be multiplied by both coverages. The adsorbate's atoms vibrate harmonically on a rigid slab, with imaginary modes and those under 50 cm⁻¹ raised to that, which understates the entropy of what is loosely bound. They leave out the layer's own vibrations and the entropy of its arrangements. The products apart have no energy here, so no rise to them is counted.", "°C": [200, 300, 400], "forward": {"rev-vdW-DF2_zero_point_change_to_the_top_eV": -0.19, "rev-vdW-DF2_prefactor_over_the_top_at_300_°C_per_s": "4.0e+12", "log10_rate_constant_per_s": {"rev-vdW-DF2": [7.0, 8.0, 8.8], "r²SCAN+rVV10": [7.2, 8.2, 8.9], "optB88-vdW": [6.2, 7.4, 8.2], "RPBE": [4.3, 5.8, 6.9], "range": [2.9, 2.4, 2.0], "range_without_RPBE": [1.0, 0.8, 0.7]}}, "from_the_gas": {"about": "Of an ideal gas that is trapped at every collision, and then either leaves or takes this step, on 15 sites a nm². It assumes a free way to where the path begins, which may be a ready hole in the layer, so the real chance may be orders of magnitude lower.", "collisions_per_site_and_s_at_10_Pa": [5100.0, 4600.0, 4300.0], "log10_chance_per_collision_if_the_way_in_is_free": {"rev-vdW-DF2": [0.0, 0.0, 0.0], "r²SCAN+rVV10": [0.0, 0.0, 0.0], "optB88-vdW": [0.0, 0.0, 0.0], "RPBE": [-15.1, -13.6, -12.5], "range": [15.1, 13.6, 12.5], "range_without_RPBE": [0.0, 0.0, 0.0]}}}, "in_rev-vdW-DF2": {"apart": {"Ru(C2H5)Cp(CO)2*": "Ru to 3 Ru; C to 3 Ru (×2); O to 1 Ru (×2)", "H*": "H to 3 Ru"}, "along_the_path": {"before": {"eV_against_the_top_on_the_structures_mesh": -0.61, "parting_C5–H6_Å": 1.11, "bonded": "Ru to 3 Ru; C to 3 Ru; O to 1 Ru (×2); C to 1 Ru"}, "top": {"eV_against_the_top_on_the_structures_mesh": 0.0, "parting_C5–H6_Å": 1.59, "bonded": "Ru to 3 Ru; C to 1 Ru (×2); H to 2 Ru; C to 3 Ru; O to 1 Ru"}, "after": {"eV_against_the_top_on_the_structures_mesh": -0.52, "parting_C5–H6_Å": 2.83, "bonded": "Ru to 3 Ru; C to 1 Ru; H to 3 Ru; C to 3 Ru (×2); O to 1 Ru (×2)"}}, "at_the_top": {"bonds_to_the_slab_Å": {"Ru1–Ru(s)": [2.7, 2.88, 3.08], "C5–Ru(s)": [2.32], "H6–Ru(s)": [1.73, 1.99], "C19–Ru(s)": [2.06, 2.15, 2.27], "O20–Ru(s)": [2.17], "C21–Ru(s)": [1.94]}, "own_bonds_Å": {"Ru1–C2": 2.22, "C2–C5": 1.51, "Ru1–C9": 2.34, "Ru1–C11": 2.28, "C9–C11": 1.43, "Ru1–C13": 2.23, "C11–C13": 1.42, "Ru1–C15": 2.2, "C13–C15": 1.44, "Ru1–C17": 2.28, "C9–C17": 1.42, "C15–C17": 1.44, "Ru1–C19": 2.11, "C19–O20": 1.27, "Ru1–C21": 2.07, "C21–O22": 1.22}, "bader_charge_e": -0.87, "bader_charges_e": {"Ru1": 0.67, "C2": -0.13, "C5": -0.16, "C9": -0.09, "C11": -0.08, "C13": -0.09, "C15": -0.1, "C17": -0.08, "C19": 0.31, "O20": -1.05, "C21": 0.61, "O22": -1.12}, "work_function_eV": {"the_layer_alone": 5.31, "with_it": 4.4}, "wavenumbers_cm-1": "819i 50 57 61 96 110 127 145 172 184 218 259 295 304 311 318 335 336 345 353 367 400 425 464 482 556 565 580 682 735 797 811 813 820 846 903 915 960 989 991 1000 1043 1048 1076 1106 1139 1186 1244 1325 1339 1344 1381 1391 1401 1413 1558 1574 2898 2921 2970 3006 3120 3136 3143 3149 3158", "to_the_nearest_spectators_Å": ["H10–H(l) 2.66", "H3–H(l) 2.92", "H10–H(l) 3.19"], "structure_Å": "Ru1 0.00 0.00 2.41; C2 -1.04 -1.89 2.92; H3 -0.32 -2.71 2.75; H4 -1.16 -1.80 4.01; C5 -2.39 -2.24 2.34; H6 -2.31 -3.30 1.17; H7 -3.18 -1.49 2.50; H8 -2.76 -3.16 2.83; C9 1.11 1.87 3.27; H10 1.60 2.65 2.69; C11 1.72 0.67 3.75; H12 2.74 0.36 3.55; C13 0.76 -0.07 4.50; H14 0.93 -1.01 5.00; C15 -0.48 0.67 4.45; H16 -1.42 0.38 4.91; C17 -0.25 1.86 3.69; H18 -0.99 2.63 3.46; C19 1.47 -1.18 1.46; O20 2.43 -1.75 2.06; C21 -1.90 0.50 1.75; O22 -2.97 0.74 2.29; Ru(s) 1.57 0.42 0.03; Ru(s) 0.20 -1.97 0.04; Ru(s) -1.12 0.38 -0.02; Ru(s) -2.48 -2.01 0.04; Ru(s) -1.11 -4.34 -0.04; Ru(s) 2.98 -1.99 -0.03; H(l) 0.26 4.27 1.05; H(l) 0.21 -5.05 1.08; H(l) 4.24 1.94 1.06"}}, "run_times": ["a search for a fragment's layers with the learned potential PET-MAD (138 atoms): 2,236 s on 16 vCPUs (AMD EPYC).", "anneals by molecular dynamics, and relaxations with a learned potential, and not DFT (112 atoms): 96 s on one shared H100.", "relaxations with a learned potential, and not DFT (112 atoms): 1 s on one shared H100.", "rev-vdW-DF2 relaxation of a slab in our DFT code, 4 runs (112 atoms): 59 to 76 s each on 16 vCPUs (AMD EPYC).", "rev-vdW-DF2 single point on a slab in our DFT code, with a search for lower electronic states, 4 runs (112 to 134 atoms): 41 to 1,257 s each on 16 vCPUs (AMD EPYC, Intel Xeon).", "a search for a fragment's poses with the learned potential PET-MAD (122 atoms): 853 s on 16 vCPUs (AMD EPYC).", "a search for a step's saddles with the learned potential PET-MAD, 2 runs (122 to 134 atoms): 1,455 to 2,504 s each on 16 vCPUs (AMD EPYC).", "a search for a fragment's poses among spectators with the learned potential PET-MAD (134 atoms): 1,351 s on 16 vCPUs (AMD EPYC).", "rev-vdW-DF2 search for a saddle and its ends in our DFT code, with the learned potential PET-MAD choosing the steps (134 atoms): 2,601 s on 16 vCPUs (AMD EPYC).", "r²SCAN+rVV10 single point on a slab in our DFT code, with a search for lower electronic states, 2 runs (112 to 134 atoms): 263 to 1,538 s each on 16 vCPUs (AMD EPYC, Intel Xeon).", "optB88-vdW single point on a slab in our DFT code, with a search for lower electronic states, 2 runs (112 to 134 atoms): 121 to 146 s each on 16 vCPUs (AMD EPYC).", "RPBE single point on a slab in our DFT code, with a search for lower electronic states, 2 runs (112 to 134 atoms): 62 to 140 s each on 16 vCPUs (AMD EPYC).", "rev-vdW-DF2 force constants of an adsorbate by finite differences in our DFT code, 4 runs (134 atoms): 1,473 to 4,433 s each on 16 vCPUs (AMD EPYC, Intel Xeon)."]}